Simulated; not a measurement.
{"formula": "NiAsS", "space_group": "P2_13", "property": "surface energy and work function", "of": {"face": "(1 1 0)", "termination": "S, with Ni2AsS at 1.07 Å beneath it as cut"}, "method": {"name": "r²SCAN on a slab", "program": "dft", "known_error": "In our r²SCAN tests on four faces of Fe and Ni, work functions were 0.25 to 1.0 eV too low, and Fe's mean surface energy matched measurement; other magnets' are untested."}, "notes": ["The slab was started in the crystal's magnetic order, and no other was tried at the face.", "The surface stress is rough: in our test on one face of a metal, it went from 0.8 to 1.9 N/m with the mesh and the thickness.", "The cut isn't flat, but goes round some atoms.", "The cut breaks 8.8 Ni–S (2.35 Å), 4.4 As–S (2.30 Å) and 4.4 Ni–As (2.39 Å) bonds per nm², for the two new faces together.", "The slab is bare and stoichiometric. A learned potential (PET-OMat) chose its cut and starting positions, from which r²SCAN relaxed it. A reconstruction may have been missed, and no other thickness was tried."], "caution": "The crystal's structure or ground state is in some doubt; see the notes after the results.", "structure": {"cell": {"a": 5.676}, "sites": [["Ni", "4a", 0.2553, 0.2553, 0.2553], ["As", "4a", 0.6311, 0.6311, 0.6311], ["S", "4a", 0.8649, 0.8649, 0.8649]], "relaxed_in": "r²SCAN", "starting_structure": "a measured one from the Crystallography Open Database", "slab": {"atoms": 36, "thickness_A": 12.0, "surface_cell": {"a": 5.68, "b": 8.03, "gamma": 90.0}}}, "values": {"surface_energy_J_per_m2": 0.98, "work_function_eV": 5.42, "tensile_surface_stress_averaged_over_directions_N_per_m": 2.1, "outer_atoms_move_out_from_slab_middle_A": {"S": -0.18}}, "ground_state": {"method": "r²SCAN", "program": "dft", "energy_above_hull_meV_per_atom": 0, "magnetic_order": "ferromagnetic", "kind_of_order_is_decided_in_this_method": false}, "notes_on_the_results": {"notes": ["Another cut of this face gives 0.92 J/m².", "The remaining notes are on the crystal's structure and ground state.", "The magnetic order is undecided, since the lowest states are too close to rank with confidence. DFT often gives a metal weak moments that the real one lacks, so this one's may not be real."]}, "run_times": {"this_property": ["The learned potential PET-OMat, first guess at the structure, which DFT may not use (12 atoms): 7 s on 4 vCPUs (Intel Xeon).", "The learned potential PET-OMat, screening and relaxations of candidate slabs, 3 runs (at most 96 atoms): from 49 s (1 face) to 2.4 min (8 faces) on 16 vCPUs, summing to 4.2 min.", "r²SCAN relaxation in a fixed cell, 4 runs (spin-polarised, cell with vacuum): from 2.7 min (36 atoms, 35 k-points, 5 steps) to 5.8 min (60 atoms, 21 k-points, 6 steps) on 16 vCPUs (AMD EPYC), summing to 15 min.", "r²SCAN single point, 7 runs (spin-polarised): from 93 s (12 atoms, 1,200 k-points) to 5.9 min (36 atoms, 70 k-points, cell with vacuum) on 16 vCPUs (AMD EPYC), summing to 23 min.", "Together these used 11 vCPU-hours.", "These runs were for 4 cuts of its faces together."]}}